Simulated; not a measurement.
{"formula": "Cs4Mg3H10", "space_group": "Cmce", "property": "spin–orbit splittings at the band edges", "method": {"name": "r²SCAN with spin–orbit coupling", "program": "dft", "known_error": "In our tests on 11 semiconductors with no atom heavier than tellurium, r²SCAN's split-off energies were typically 5% under the measured ones (in Carrier and Wei, arXiv:cond-mat/0403409), while its gaps are usually too narrow, and its spin splittings have had only one test against measurement (Sakano et al., arXiv:1205.3005)."}, "notes": ["The bands, and so the gap, were made self-consistent with spin–orbit coupling, with no atom moved.", "The crystal has an inversion, which with time reversal keeps every level twofold, so no band's spins are split.", "Coordinates of k are in the reciprocal axes of the conventional cell.", "The remaining notes are on the crystal's structure and ground state.", "The measured crystal that matches it was made under high pressure, and may be only metastable at normal pressure.", "The gap in r²SCAN is typically 20 to 30% too narrow, by our tests."], "structure": {"cell": {"a": 6.236, "b": 14.729, "c": 13.708}, "sites": [["Cs", "8f", 0, 0.0464, 0.3609], ["Cs", "8f", 0, 0.2459, 0.1056], ["Mg", "4a", 0, 0, 0], ["Mg", "8f", 0, 0.1168, 0.8441], ["H", "8e", 0.25, 0.3918, 0.25], ["H", "8f", 0, 0.0235, 0.1416], ["H", "8f", 0, 0.2448, 0.8535], ["H", "16g", 0.2056, 0.0945, 0.9603]], "relaxed_in": "r²SCAN", "starting_structure": "a calculated one from the Materials Project"}, "values": {"r²SCAN_gap_without_the_coupling_eV": 3.76, "r²SCAN_gap_with_the_coupling_eV": 3.76, "valence_top_at": "near k = (0.12, 0, 0)", "conduction_bottom_at": "near k = (0.45, 0.01, 0.01)", "valence_spin_splitting_meV": 0, "valence_spin_splitting_coefficient_α_eV_Å": 0, "conduction_spin_splitting_meV": 0, "conduction_spin_splitting_coefficient_α_eV_Å": 0}, "ground_state": {"method": "r²SCAN", "program": "dft", "energy_above_hull_meV_per_atom": 0, "magnetic_order": "none"}, "notes_on_the_results": {"notes": ["Without the coupling, neither edge is a threefold level that lies clear of the other bands, so no split-off energy is given."]}, "run_times": {"this_property": ["r²SCAN+SOC single point with band energies (34 atoms, 16 k-points, with a search for the band edges over many further k-points): 21 s on 16 vCPUs (AMD EPYC)."]}}